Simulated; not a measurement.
{"formula": "SrMn2F6", "space_group": "P-31m", "property": "band gap and magnetic moments under pressure", "method": {"name": "r²SCAN+U (U = 1.7 eV on Mn), from cells of slightly less and more volume with the shape and atoms relaxed, at 0 K", "program": "dft", "known_error": "In our tests of r²SCAN on nine mostly stiff crystals without moments, the gap's dE/d ln V was on average 1.0 eV from the measured one and its dE/dP 7 meV per GPa, though a soft crystal's error per GPa can be many times that, and those tests say nothing of a magnet's slopes."}, "notes": ["The remaining notes are on the crystal's structure and ground state.", "In our tests on five chlorides and bromides, the gap in r²SCAN with a U was up to 1.5 eV too narrow. We have tested no fluoride, whose gap may be several eV too narrow.", "r²SCAN+U can choose the wrong magnetic order, or give one to a crystal that really has none."], "caution": "Some of these results are doubtful; see the notes after them.", "values": {"gap_slope_with_pressure_meV_per_GPa": -3.8, "gap_slope_with_log_volume_eV": 0.25, "least_direct_gap_slope_with_log_volume_eV": -0.19, "log_moment_slope_with_log_volume": 0.0, "hydrostatic_bulk_modulus_GPa": 64.0}, "structure": {"cell": {"a": 5.555, "c": 5.147}, "sites": [["Sr", "1a", 0, 0, 0], ["Mn", "2d", "1/3", "2/3", 0.5], ["F", "6k", 0.3552, 0, 0.2803]], "relaxed_in": "r²SCAN+U (U = 1.7 eV on Mn)", "starting_structure": "a calculated one from the Alexandria database"}, "ground_state": {"method": "r²SCAN+U", "program": "dft", "energy_above_hull_meV_per_atom": 37, "band_gap_eV": 3.45, "magnetic_order": "ferromagnetic", "kind_of_order_is_decided_in_this_method": false}, "notes_on_the_results": {"notes": ["With 2% less and more volume (steps of 0.02 in ln V), and the shape and atoms relaxed, in the same magnetic order, the pressure changes by +1.32 and −1.24 GPa, which is a bulk modulus of 64.0 GPa. Each 1% of volume changes a by 0.16% and c by 0.67%.", "The r²SCAN+U gap changes by −7 meV when squeezed and by +3 meV when stretched, so dE/d ln V is 0.25 eV and dE/dP is −3.8 meV per GPa. The two sides differ, so that slope is rough.", "The least direct gap changes by +2 meV when squeezed and by −6 meV when stretched, so its dE/d ln V is −0.19 eV and its dE/dP is 2.9 meV per GPa. The two sides differ, so that slope is rough.", "The integral of the spin density's size, which is 1.11 μB per atom, changes by 0.00% when squeezed and by 0.00% when stretched, so d ln m/d ln V is 0.00. The net moment doesn't change.", "A slope of under 1 eV in the volume is within the method's error, so even its sign is unsure.", "The remaining notes are on the crystal's structure and ground state.", "The magnetic order is undecided, since the lowest states are too close to rank with confidence.", "The gap depends on the order: in r²SCAN+U and on the same k-points, another state, with opposed spins and no net moment, has a gap that is 0.29 eV wider."]}, "run_times": {"this_property": ["r²SCAN+U relaxation in a fixed cell, 7 runs (9 atoms, 7×7×7 k-mesh, spin-polarised): from 8 s (1 step) to 13 s (4 steps) on 16 vCPUs (AMD EPYC), summing to 80 s.", "r²SCAN+U single point with band energies (9 atoms, 7×7×7 k-mesh, bands at 41 k-points, spin-polarised): 20 s on 4 vCPUs (AMD EPYC).", "r²SCAN+U single point with band energies, 2 runs (9 atoms, 7×7×7 k-mesh, bands at 41 k-points, spin-polarised): 6 to 16 s each on 16 vCPUs (AMD EPYC).", "Together these used 29 vCPU-minutes."]}}